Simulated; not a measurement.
{"formula": "RbBeAsO4", "space_group": "Pna2_1", "property": "relaxed structure and formation energy", "method": {"name": "r²SCAN", "program": "dft", "known_error": "On oxides and halides in our tests, it missed measured formation enthalpies by 0.07 eV per atom and volumes by 1% on average. Its competing phases and elements may have used any of our builds. Put on one zero, their energies agreed within 0.13 meV per atom in nine of ten, but about one magnetic run in fifty ended in another state."}, "notes": ["A learned potential took the relaxation's first steps, and DFT finished it. No distortion of lower symmetry was looked for, except any that an order of spins or orbitals brings, so the crystal may be unstable against one.", "The hull is built from a list of measured and predicted phases of these elements, in the same method. Most of those were relaxed by a learned potential and then loosely by DFT, which in a few left the potential's cell as it was.", "A label such as O1 counts that element's sites, in the structure's order.", "The formation energy is relative to bcc Rb, hcp Be, black As (not its usual form) and O₂ molecules.", "Our list of phases has no other structure of this formula, so none was compared.", "The gap in r²SCAN is typically 20 to 30% too narrow, by our tests."], "values": {"formation_energy_eV_per_atom": -2.097, "energy_above_hull_meV_per_atom": 0, "cohesive_energy_eV_per_atom": 4.78, "band_gap_eV": 4.82, "gap_is_direct": true, "least_direct_gap_eV": 4.82, "density_g_per_cm3": 3.84, "volume_Å3_per_atom": 14.41, "magnetic_order": "none", "dimensions_of_bonding": 3, "is_polar": true, "nearest_neighbours_Å": {"Be–O": 1.62, "As–O": 1.67, "Rb–O": 2.87}, "neighbours": {"Rb": "11 O at 2.87 to 3.56 Å and 2 Be at 3.48 and 3.53 Å [2 more O at 3.83 to 3.94 Å]", "Be": "4 O (1 at 1.62, 2 at 1.63 and 1 at 1.65 Å) [BeO₄ tetrahedron, angles 105 to 112°]", "As": "4 O (1 at 1.67, 1 at 1.68 and 2 at 1.69 Å) [AsO₄ tetrahedron]", "O1 and O3": "1 Be at 1.62 to 1.63 Å, 1 As at 1.67 to 1.68 Å and 2 Rb at 2.93 to 3.12 Å", "O2": "1 Be at 1.63 Å, 1 As at 1.69 Å and 3 Rb (1 at 2.91, 1 at 3.18 and 1 at 3.56 Å)", "O4": "1 Be at 1.65 Å, 1 As at 1.69 Å and 3 Rb (1 at 2.87, 1 at 3.30 and 1 at 3.56 Å)"}, "shortest_distances_of_other_pairs_Å": {"Rb–As": 3.55}, "lowest_mixture_of_other_formulas": [{"formula": "Rb5As3O10", "space_group": "P2_12_12_1", "share_of_atoms": 0.429, "formation_energy_eV_per_atom": -1.782, "structure_is_by_analogy": true}, {"formula": "RbBe2As3O10", "space_group": "C2/c", "share_of_atoms": 0.381, "formation_energy_eV_per_atom": -1.865, "structure_is_by_analogy": true}, {"formula": "BeO", "space_group": "P6_3mc", "share_of_atoms": 0.191, "formation_energy_eV_per_atom": -2.978, "structure_is_from": "the Materials Project"}], "energy_above_that_mixture_meV_per_atom": -56}, "structure": {"cell": {"a": 8.979, "b": 8.808, "c": 5.101}, "sites": [["Rb", "4a", 0.0046, 0.2045, 0], ["Be", "4a", 0.1814, 0.4094, 0.4924], ["As", "4a", 0.183, 0.5836, 0.9908], ["O", "4a", -0.0016, 0.6049, 0.9836], ["O", "4a", 0.241, 0.4433, 0.7885], ["O", "4a", 0.2441, 0.2477, 0.3839], ["O", "4a", 0.2425, 0.5445, 0.2971]], "relaxed_in": "r²SCAN", "before_relaxation": {"source": "a guess, made by putting other elements into another crystal's structure, and relaxing or resizing it with learned potentials", "space_group": "Pna2_1", "cell": {"a": 9.102, "b": 8.752, "c": 5.063}, "sites": [["Rb", "4a", 0.0033, 0.1992, 0], ["Be", "4a", 0.1754, 0.4018, 0.4988], ["As", "4a", 0.183, 0.5791, 0.9976], ["O", "4a", 0.0024, 0.6126, 0.9844], ["O", "4a", 0.2323, 0.432, 0.7994], ["O", "4a", 0.2337, 0.2379, 0.3876], ["O", "4a", 0.2382, 0.5392, 0.3086]]}}, "notes_on_the_results": {"notes": ["Through its 4 O, Be shares corners with 4 As. Through its 4 O, As shares corners with 4 Be. That count leaves out Rb.", "No moments survive from a start with parallel spins.", "The band gap is direct, at Γ."]}, "run_times": {"relaxation_and_ground_state": ["The learned potential PET-MAD, first guess at the structure, which DFT may not use (28 atoms): 10 s on 4 vCPUs (AMD EPYC).", "r²SCAN single point (28 atoms, 24 k-points, spin-polarised): 25 s on 4 vCPUs (AMD EPYC).", "r²SCAN single point (28 atoms, 90 k-points): 7 s on 16 vCPUs (AMD EPYC).", "r²SCAN relaxation (28 atoms, 24 k-points, 6 steps): 9 s on 16 vCPUs (AMD EPYC).", "r²SCAN single point with band energies (28 atoms, 24 k-points, bands at 35 k-points): 15 s on 16 vCPUs (Intel Xeon).", "r²SCAN single point with band energies (28 atoms, 24 k-points, bands at 10 k-points): 16 s on 4 vCPUs (AMD EPYC).", "Together these used 12 vCPU-minutes."]}}